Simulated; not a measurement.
{"formula": "CaScAgAu", "space_group": "F-43m", "property": "optical response and colour of a metal", "method": {"name": "r²SCAN", "program": "dft", "known_error": "In our tests on 21 metals, its reflectance near 633 nm missed the measured one by 4 percentage points in the median, but by 19 to 28 in copper, TiN and AuAl₂, and in an earlier test by 38 in VN."}, "notes": ["The spectrum is that of independent particles, without local fields or spin–orbit coupling. The free electrons' damping isn't calculated, but taken as 0.1 eV. The transitions between bands are smeared by 0.1 eV, and their lifetimes, which would smooth peaks and dips, are left out.", "A reflectance is a flat surface's at normal incidence, and the colour is that of its mirror reflection in daylight. They and ε are means over polarisations. The film is free-standing and has that mean ε, and the sunlight is AM1.5G. The sphere is far smaller than the wavelength, and a value for a range is a mean over photon energy. The dip is the lowest clear local minimum from 390 to 750 nm, and its place is only rough.", "r²SCAN puts the filled d bands of Ag and Au too high, so any transitions from them begin too low, in a true metal by some tenths of an eV.", "The lowest plasmon is taken as the first energy at which ε₁ rises through zero with an ε₂ under 2, or under 5 if that zero is sharp. The strongest peak of energy loss can lie far higher. Over 8 eV ε₁ often grazes zero, so the plasmon can be many eV wide, and another zero could have counted. Its energy hasn't been tested against measurement."], "structure": {"cell": {"a": 6.998}, "sites": [["Ca", "4a", 0, 0, 0], ["Sc", "4b", 0.5, 0.5, 0.5], ["Ag", "4c", 0.25, 0.25, 0.25], ["Au", "4d", 0.75, 0.75, 0.75]], "relaxed_in": "r²SCAN", "starting_structure": "a calculated one from the Alexandria database"}, "values": {"unscreened_plasma_energy_of_free_electrons_eV": 5.62, "lowest_plasmon_eV": 11.61, "interband_onset_eV": null, "reflectance_percent": {"450 nm": 42, "550 nm": 50, "633 nm": 58, "650 nm": 59}, "permittivity_at_633_nm": {"ε1": -5.5, "ε2": 7.8}, "dip_in_reflectance": {"wavelength_nm": 390, "reflectance_percent": 26}, "interband_ε2": {"0.5 eV": 51, "0.75 eV": 14, "1 eV": 6.8, "1.25 eV": 5.6, "1.5 eV": 7.1, "2 eV": 7.2, "3 eV": 4.2, "5 eV": 6.9}, "plasmonic_quality_−ε1/ε2_at_633_nm": 0.71, "colour_CIELAB": {"L*": 77, "a*": 1, "b*": 10, "C*": 10}, "sunlight_absorbed_by_an_opaque_piece_percent": 35, "daylight_through_a_10_nm_film_percent": 48, "absorption_of_a_small_sphere_in_water_um2_per_um3": {"400 to 700 nm": 38, "700 to 1350 nm": 8.0}, "mean_interband_ε2_from_800_to_2500_nm": 12}, "ground_state": {"method": "r²SCAN", "program": "dft", "energy_above_hull_meV_per_atom": 95, "magnetic_order": "none"}, "notes_on_the_results": {"notes": ["The mean ε₁ first rises through zero at 3.00 eV, but with an ε₂ of 4.3 that is too damped to count as a plasmon. With such a loss a zero counts only if its width is under a fifth of its energy, and this one's width is 1.08 eV. The lowest zero that is sharp, or has little loss, is the plasmon at 11.61 eV.", "Up to 8 eV, the mean ε₂ of the transitions between bands has local peaks of 9.2 at 1.7 eV and 7.0 at 4.4 eV. It is already over 1 at 0.3 eV, the lowest energy that is looked at, so no onset is given. A clear window, in which it stays under 1 just above the plasmon, is looked for only where the plasmon lies under 5 eV.", "Between 0.5 and 5 eV, a small sphere of it in water absorbs with its most prominent peak at 2.82 eV, where its cross-section for each volume is 54 μm² per μm³ and ε is −1.5 + 4.7i. The sphere's plasmon needs ε₁ near −3.5 and a small ε₂."]}, "run_times": {"this_property": ["r²SCAN single point with independent-particle optics (4 atoms, 9×9×9 k-mesh, 66 bands, k·p interpolation between the k-points): 53 s on 4 vCPUs (Intel Xeon)."]}}